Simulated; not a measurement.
{"formula": "Ag2HfF8", "space_group": "P-3m1", "property": "band gap and magnetic moments under pressure", "method": {"name": "r²SCAN, from cells of slightly less and more volume with the shape and atoms relaxed, at 0 K", "program": "dft", "known_error": "In our tests of r²SCAN on nine mostly stiff crystals without moments, the gap's dE/d ln V was on average 1.0 eV from the measured one and its dE/dP 7 meV per GPa, though a soft crystal's error per GPa can be many times that, and those tests say nothing of a magnet's slopes."}, "notes": ["The values leave out spin–orbit coupling.", "The remaining notes are on the crystal's structure and ground state.", "r²SCAN can choose the wrong magnetic order, or give one to a crystal that really has none."], "caution": "Some of these results are doubtful; see the notes after them.", "values": {"gap_slope_with_pressure_meV_per_GPa": 0.2, "gap_slope_with_log_volume_eV": -0.02, "least_direct_gap_slope_with_log_volume_eV": -0.01, "log_moment_slope_with_log_volume": 0.34, "hydrostatic_bulk_modulus_GPa": 77.6}, "structure": {"cell": {"a": 6.761, "c": 4.156}, "sites": [["Ag", "2d", "1/3", "2/3", 0.262], ["Hf", "1a", 0, 0, 0], ["F", "2d", "1/3", "2/3", 0.7621], ["F", "6i", 0.1449, 0.8551, 0.2547]], "relaxed_in": "r²SCAN", "starting_structure": "a calculated one from the Alexandria database"}, "ground_state": {"method": "r²SCAN", "program": "dft", "energy_above_hull_meV_per_atom": 121, "band_gap_eV": 0.85, "magnetic_order": "antiferromagnetic"}, "notes_on_the_results": {"notes": ["With 2% less and more volume (steps of 0.02 in ln V), and the shape and atoms relaxed, in the same magnetic order, the pressure changes by +1.64 and −1.47 GPa, which is a bulk modulus of 77.6 GPa. Each 1% of volume changes a by 0.37% and c by 0.26%.", "The r²SCAN gap changes by 0 meV when squeezed and by −1 meV when stretched, so dE/d ln V is −0.02 eV and dE/dP is 0.2 meV per GPa.", "The least direct gap changes by −1 meV when squeezed and by −1 meV when stretched, so its dE/d ln V is −0.01 eV and its dE/dP is 0.1 meV per GPa. The two sides differ, so that slope is rough.", "The integral of the spin density's size, which is 0.11 μB per atom, changes by −0.73% when squeezed and by +0.64% when stretched, so d ln m/d ln V is 0.34.", "In this method a strain lowers the structure's energy, so it is mechanically unstable, and these results are for it with its symmetry kept.", "A slope of under 1 eV in the volume is within the method's error, so even its sign is unsure.", "The remaining notes are on the crystal's structure and ground state.", "Without a U, the gap in r²SCAN of a compound with moments on an open d shell can be several times too narrow."]}, "run_times": {"this_property": ["r²SCAN relaxation in a fixed cell, 5 runs (22 atoms, 144 k-points, spin-polarised): from 22 s (1 step) to 46 s (4 steps) on 16 vCPUs (AMD EPYC), summing to 2.9 min.", "r²SCAN single point with band energies, 3 runs (22 atoms, 144 k-points, bands at 16 k-points, spin-polarised): 20 to 30 s each on 16 vCPUs (AMD EPYC), summing to 70 s.", "Together these used 64 vCPU-minutes."]}}